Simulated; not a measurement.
{"formula": "Na3AlH6", "space_group": "P2_1/c", "property": "phonon spectrum", "method": {"name": "harmonic phonons by finite displacements in r²SCAN", "program": "The DFT code for the forces and phonopy 4.13 for the interpolation, with our own scripts for the force constants and sums", "known_error": "In our tests of r²SCAN on insulators without moments, the highest optical frequency at Γ, without any longitudinal shift, was typically 1.3% from the measured one (91 crystals) and the entropy at 298 K 1.2% (62), with nine in ten within about 6 and 4%, but one soft polar mode was 30% too low."}, "notes": ["The force constants are from frozen waves at 8 distinct wavevectors, on a superlattice that is at least 10 Å across.", "The LO–TO splitting is from Born charges and ε∞ found by perturbation theory with r²SCAN.", "The sums over the modes are given whether or not the crystal survives to each temperature, and leave out anharmonicity and thermal expansion.", "An instability between the calculated wavevectors could be missed, as could a weak one to a uniform strain.", "The Debye temperature is that of a Debye spectrum with the same mean frequency, and can lie far from the usual one, which rests on the sound waves.", "The dispersion's lines are in the reciprocal axes of the conventional cell, and run from Γ up to the wave that doubles the primitive cell. A point with * is interpolated, which is least sure for the lowest branches, and can make a real mode imaginary. At ζ = 0 the longitudinal modes have their shift for that direction.", "Wavevectors q are in the reciprocal axes of the conventional cell.", "The remaining notes are on the crystal's structure and ground state.", "The gap in r²SCAN is typically 20 to 30% too narrow, by our tests."], "values": {"has_imaginary_modes": false, "highest_frequency_cm-1": 1590, "optical_frequencies_at_gamma_cm-1": [108, 117, 120, 121, 132, 140, 150, 156, 157, 161, 162, 164, 175, 184, 192, 219, 222, 223, 244, 253, 256, 372, 379, 436, 464, 538, 581, 702, 705, 726, 758, 778, 816, 841, 847, 872, 923, 925, 935, 943, 988, 998, 998, 1011, 1018, 1193, 1226, 1244, 1333, 1342, 1364, 1365, 1373, 1394, 1397, 1585, 1590], "frequencies_at_zone_boundary_cm-1": {"q = (1/2, 0, 0)": [58, 85, 87, 100, 106, 110, 114, 120, 127, 135, 139, 149, 171, 179, 194, 204, 206, 208, 210, 216, 218, 230, 231, 242, 354, 369, 426, 466, 537, 563, 725, 730, 747, 758, 800, 820, 869, 876, 885, 887, 937, 940, 977, 996, 1016, 1018, 1023, 1028, 1235, 1270, 1273, 1279, 1326, 1329, 1348, 1360, 1460, 1465, 1588, 1590], "q = (0, 0, 1/2)": [78, 78, 82, 82, 112, 112, 129, 129, 134, 134, 143, 143, 164, 164, 177, 177, 186, 186, 230, 230, 240, 240, 253, 253, 377, 377, 446, 446, 558, 558, 717, 717, 764, 764, 802, 802, 863, 863, 893, 893, 960, 960, 994, 994, 999, 999, 1014, 1014, 1218, 1218, 1276, 1276, 1345, 1345, 1388, 1388, 1445, 1445, 1588, 1588], "q = (0, 1/2, 0)": [83, 83, 101, 101, 104, 104, 122, 122, 136, 136, 150, 150, 163, 163, 189, 189, 191, 191, 217, 217, 237, 237, 247, 247, 361, 361, 459, 459, 551, 551, 722, 722, 780, 780, 832, 832, 864, 864, 892, 892, 951, 951, 966, 966, 1002, 1002, 1023, 1023, 1239, 1239, 1274, 1274, 1352, 1352, 1368, 1368, 1449, 1449, 1586, 1586], "q = (1/2, 1/2, 0)": [84, 84, 101, 101, 105, 105, 116, 116, 127, 127, 150, 150, 170, 170, 176, 176, 215, 215, 221, 221, 232, 232, 248, 248, 355, 355, 449, 449, 538, 538, 767, 767, 779, 779, 817, 817, 883, 883, 904, 904, 931, 931, 960, 960, 1003, 1003, 1027, 1027, 1244, 1244, 1290, 1290, 1353, 1353, 1395, 1395, 1411, 1411, 1586, 1586], "q = (0, 1/2, 1/2)": [86, 86, 101, 101, 108, 108, 112, 112, 116, 116, 147, 147, 182, 182, 202, 202, 205, 205, 219, 219, 224, 224, 235, 235, 364, 364, 455, 455, 559, 559, 713, 713, 762, 762, 834, 834, 863, 863, 894, 894, 941, 941, 986, 986, 1004, 1004, 1021, 1021, 1242, 1242, 1282, 1282, 1330, 1330, 1359, 1359, 1463, 1463, 1586, 1586], "q = (1/2, 0, 1/2)": [91, 91, 94, 94, 108, 108, 114, 114, 133, 133, 156, 156, 161, 161, 182, 182, 197, 197, 218, 218, 241, 241, 244, 244, 357, 357, 448, 448, 547, 547, 741, 741, 758, 758, 806, 806, 876, 876, 884, 884, 946, 946, 971, 971, 1021, 1021, 1027, 1027, 1252, 1252, 1268, 1268, 1331, 1331, 1370, 1370, 1455, 1455, 1589, 1589], "q = (1/2, 1/2, 1/2)": [95, 95, 101, 101, 110, 110, 120, 120, 130, 130, 153, 153, 174, 174, 179, 179, 179, 179, 228, 228, 240, 240, 256, 256, 353, 353, 453, 453, 539, 539, 733, 733, 785, 785, 823, 823, 890, 890, 919, 919, 921, 921, 970, 970, 1011, 1011, 1018, 1018, 1216, 1216, 1348, 1348, 1364, 1364, 1366, 1366, 1400, 1400, 1586, 1586]}, "dispersion_cm-1": {"(ζ, 0, 0)": {"ζ = 0": [0, 0, 0, 108, 117, 121, 121, 132, 140, 152, 156, 157, 161, 163, 170, 175, 187, 192, 222, 222, 244, 247, 253, 262, 372, 379, 436, 464, 538, 581, 702, 708, 758, 773, 778, 829, 847, 847, 923, 925, 928, 943, 988, 998, 998, 1011, 1017, 1027, 1193, 1226, 1244, 1336, 1342, 1365, 1373, 1390, 1397, 1472, 1585, 1590], "ζ = 1/4*": [56, 70, 79, 102, 107, 108, 118, 123, 131, 144, 147, 160, 163, 167, 175, 186, 196, 203, 215, 217, 233, 240, 244, 257, 364, 372, 433, 463, 536, 569, 717, 720, 759, 769, 800, 812, 859, 861, 895, 895, 942, 955, 970, 993, 1004, 1013, 1029, 1032, 1213, 1244, 1256, 1302, 1333, 1338, 1366, 1379, 1443, 1468, 1588, 1589], "ζ = 1/2": [58, 85, 87, 100, 106, 110, 114, 120, 127, 135, 139, 149, 171, 179, 194, 204, 206, 208, 210, 216, 218, 230, 231, 242, 354, 369, 426, 466, 537, 563, 725, 730, 747, 758, 800, 820, 869, 876, 885, 887, 937, 940, 977, 996, 1016, 1018, 1023, 1028, 1235, 1270, 1273, 1279, 1326, 1329, 1348, 1360, 1460, 1465, 1588, 1590]}, "(0, ζ, 0)": {"ζ = 0": [0, 0, 0, 110, 118, 120, 121, 132, 140, 149, 157, 157, 162, 162, 163, 175, 184, 194, 219, 223, 229, 253, 256, 269, 372, 379, 436, 464, 538, 581, 703, 705, 726, 776, 816, 833, 841, 872, 900, 923, 935, 943, 979, 988, 998, 1011, 1017, 1031, 1193, 1226, 1244, 1333, 1364, 1365, 1373, 1391, 1394, 1462, 1585, 1590], "ζ = 1/4*": [49, 62, 89, 103, 105, 114, 118, 126, 135, 148, 151, 155, 157, 161, 175, 182, 189, 195, 216, 226, 228, 244, 248, 263, 367, 370, 446, 462, 539, 571, 710, 727, 739, 782, 818, 837, 864, 871, 883, 907, 932, 949, 971, 989, 1000, 1007, 1019, 1028, 1216, 1235, 1258, 1291, 1362, 1365, 1370, 1378, 1422, 1460, 1585, 1588], "ζ = 1/2": [83, 83, 101, 101, 104, 104, 122, 122, 136, 136, 150, 150, 163, 163, 189, 189, 191, 191, 217, 217, 237, 237, 247, 247, 361, 361, 459, 459, 551, 551, 722, 722, 780, 780, 832, 832, 864, 864, 892, 892, 951, 951, 966, 966, 1002, 1002, 1023, 1023, 1239, 1239, 1274, 1274, 1352, 1352, 1368, 1368, 1449, 1449, 1586, 1586]}, "(0, 0, ζ)": {"ζ = 0": [0, 0, 0, 108, 117, 120, 121, 132, 140, 154, 156, 157, 161, 163, 175, 178, 185, 192, 220, 222, 244, 249, 253, 266, 372, 379, 436, 464, 538, 581, 702, 724, 758, 765, 778, 816, 847, 871, 923, 925, 935, 943, 988, 998, 998, 1004, 1011, 1017, 1193, 1226, 1244, 1342, 1346, 1365, 1373, 1383, 1397, 1472, 1585, 1590], "ζ = 1/4*": [42, 44, 67, 106, 108, 110, 129, 130, 132, 145, 154, 159, 162, 163, 171, 180, 184, 191, 224, 225, 243, 246, 251, 261, 374, 379, 438, 458, 544, 574, 707, 723, 761, 765, 785, 814, 852, 868, 905, 908, 950, 955, 990, 997, 998, 1002, 1012, 1016, 1200, 1237, 1240, 1323, 1344, 1346, 1385, 1391, 1414, 1465, 1586, 1589], "ζ = 1/2": [78, 78, 82, 82, 112, 112, 129, 129, 134, 134, 143, 143, 164, 164, 177, 177, 186, 186, 230, 230, 240, 240, 253, 253, 377, 377, 446, 446, 558, 558, 717, 717, 764, 764, 802, 802, 863, 863, 893, 893, 960, 960, 994, 994, 999, 999, 1014, 1014, 1218, 1218, 1276, 1276, 1345, 1345, 1388, 1388, 1445, 1445, 1588, 1588]}}, "density_of_states": {"bin_width_cm-1": 100, "percent_of_modes": [6, 23, 11, 3, 3, 3, 0, 7, 8, 8, 6, 0, 6, 7, 3, 3]}, "mean_frequency_cm-1": 653, "mean_frequency_by_element_cm-1": {"Na": 155, "Al": 282, "H": 964}, "debye_temperature_of_the_mean_frequency_K": 1253, "widest_gap_cm-1": 152, "branch_groups": [{"branches": 24, "range_cm-1": [0, 274], "kinetic_energy_percent": {"Na": 74, "Al": 22}}, {"branches": 2, "range_cm-1": [351, 379], "kinetic_energy_percent": {"H": 94}}, {"branches": 2, "range_cm-1": [426, 466], "kinetic_energy_percent": {"H": 97}}, {"branches": 2, "range_cm-1": [533, 581], "kinetic_energy_percent": {"H": 97}}, {"branches": 18, "range_cm-1": [702, 1041], "kinetic_energy_percent": {"H": 97}}, {"branches": 10, "range_cm-1": [1193, 1486], "kinetic_energy_percent": {"H": 99}}, {"branches": 2, "range_cm-1": [1585, 1590], "kinetic_energy_percent": {"H": 100}}], "zero_point_energy_meV_per_atom": 121.5, "vibrational_free_energy_meV_per_atom": {"50 K": 121, "100 K": 120, "200 K": 112, "298 K": 99, "600 K": 33, "1000 K": -101}, "vibrational_entropy_J_per_K_mol_atoms": {"50 K": 1.1, "100 K": 4.3, "200 K": 10.3, "298 K": 15.1, "600 K": 26.6, "1000 K": 37.4}, "isochoric_heat_capacity_J_per_K_mol_atoms": {"50 K": 2.8, "100 K": 6.7, "200 K": 10.6, "298 K": 13.4, "600 K": 19.4, "1000 K": 22.5}, "isochoric_specific_heat_at_298_K_J_per_g_K": 1.32, "mean_on_site_force_constant_N_per_m": {"Na": 40, "Al": 222, "H": 63}, "rms_displacement_along_one_axis_at_298_K_Å": {"Na": 0.145, "Al": 0.101, "H": 0.18}, "rms_displacement_along_one_axis_at_0_K_Å": {"Na": 0.074, "Al": 0.057, "H": 0.149}, "rms_displacement_by_axis_at_298_K_Å": {"Na": {"a": 0.144, "b": 0.14, "c": 0.15}, "Al": {"a": 0.101, "b": 0.101, "c": 0.1}, "H": {"a": 0.178, "b": 0.178, "c": 0.182}}}, "measured": ["Measured: highest zone-centre phonon 1556 cm⁻¹ (Raman)."], "structure": {"cell": {"a": 5.312, "b": 5.503, "c": 9.297, "beta": 124.8}, "sites": [["Na", "2a", 0, 0, 0], ["Na", "4e", 0.2581, 0.0482, 0.7474], ["Al", "2d", 0.5, 0, 0.5], ["H", "4e", 0.1841, 0.045, 0.283], ["H", "4e", 0.2732, 0.6699, 0.0443], ["H", "4e", 0.3994, 0.2327, 0.0612]], "relaxed_in": "r²SCAN", "starting_structure": "a measured one, of the deuterated compound, from the Crystallography Open Database"}, "ground_state": {"method": "r²SCAN", "program": "dft", "energy_above_hull_meV_per_atom": 0, "magnetic_order": "none"}, "notes_on_the_results": {"notes": ["The optical frequencies at Γ are without the shift of the longitudinal modes, which takes none above the highest.", "The zone's boundary is listed only where a wave doubles the cell. The softest mode there has 94% of its kinetic energy on Na. Na moves furthest."]}, "run_times": {"this_property": ["r²SCAN single point, 37 runs (20 atoms, 64 k-points): 15 to 24 s each on 4 vCPUs (AMD EPYC), summing to 13 min.", "r²SCAN single point, 109 runs (40 atoms, 32 k-points): 7 to 17 s each on 16 vCPUs (AMD EPYC), summing to 21 min.", "r²SCAN DFPT permittivity and Born charges with their ground state (20 atoms, 36 k-points, further k-points of its own for the field's response): 14 s on 16 vCPUs (AMD EPYC).", "phonopy, phonon spectrum and thermal properties from given force constants (20 atoms): 7 s on 4 vCPUs (AMD EPYC).", "phonopy, phonon density of states from given force constants (20 atoms): 4 s on 4 vCPUs (AMD EPYC).", "phonopy, phonon dispersion from given force constants (20 atoms): 3 s on 4 vCPUs (AMD EPYC).", "Together these used 6.5 vCPU-hours."]}}